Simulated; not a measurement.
{"formula": "LiSrBr3", "space_group": "C2/c", "property": "effective masses", "method": {"name": "r²SCAN+rVV10 without spin–orbit coupling or phonons, as the bare bands' conductivity masses, averaged over each edge's carriers at 300 K", "program": "The DFT code and BoltzTraP2 26.3.1", "known_error": "In our tests against HSE06 with spin–orbit coupling, r²SCAN's mean masses were 8% off for the electrons of 12 semiconductors and 13% off for the holes of nine, which were mostly too light."}, "notes": ["A carrier's mass is the harmonic mean over directions.", "The distance to the next band is the least at one k-point, among the states within 0.1 eV of the edge.", "The remaining notes are on the crystal's structure and ground state.", "The gap of a halide in r²SCAN+rVV10 is typically 25 to 35% too narrow, by our tests."], "caution": "The crystal's structure or ground state is in some doubt; see the notes after the results.", "structure": {"cell": {"a": 14.221, "b": 11.396, "c": 7.713, "beta": 106.95}, "sites": [["Li", "8f", 0.2049, 0.0859, 0.2503], ["Sr", "4e", 0, 0.399, 0.25], ["Sr", "4e", 0, 0.8392, 0.25], ["Br", "8f", 0.1118, 0.3906, 0.6476], ["Br", "8f", 0.123, 0.0561, 0.4968], ["Br", "8f", 0.1415, 0.2708, 0.1014]], "relaxed_in": "r²SCAN+rVV10", "starting_structure": "a calculated one from the Alexandria database"}, "values": {"electron_mass_mₑ": 0.38, "electron_masses_by_direction_mₑ": {"at 11° from c": 0.34, "along b": 0.38, "at 11° from the normal to the bc plane": 0.42}, "electron_density_of_states_mass_mₑ": 0.37, "effective_density_of_conduction_states_at_300_K_per_cm3": 5.7e+18, "conduction_bottom_at": "Γ", "distance_to_the_next_conduction_band_eV": 0.49, "hole_mass_mₑ": 2.4, "hole_masses_by_direction_mₑ": {"along b": 1.3, "at 9° from c": 2.7, "at 9° from the normal to the bc plane": 9.6}, "hole_density_of_states_mass_mₑ": 2.8, "effective_density_of_valence_states_at_300_K_per_cm3": 1.2e+20, "valence_top_at": "Γ", "distance_to_the_next_valence_band_eV": 0.03}, "ground_state": {"method": "r²SCAN+rVV10", "program": "dft", "energy_above_hull_meV_per_atom": 47, "magnetic_order": "none"}, "notes_on_the_results": {"notes": ["The remaining notes are on the crystal's structure and ground state.", "The crystal lies 47 meV per atom above another structure of this formula, one from our own calculations in space group Pnma."]}, "run_times": {"this_property": ["r²SCAN+rVV10 single point with band energies, 6 runs (20 atoms, 18 k-points): from 3 s (bands at 5 k-points) to 1.7 min (bands at 320 k-points) on 16 vCPUs, summing to 3.5 min.", "BoltzTraP2, band interpolation and Boltzmann transport (20 atoms, 8 bands, 342 irreducible k-points): 13 s on 4 vCPUs (AMD EPYC).", "Together these used 56 vCPU-minutes."]}}